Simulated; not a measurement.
{"formula": "Ag2Mo3Te3O16", "space_group": "C2", "property": "spin–orbit splittings at the band edges", "method": {"name": "r²SCAN with spin–orbit coupling", "program": "dft", "known_error": "In our tests on 11 semiconductors with no atom heavier than tellurium, r²SCAN's split-off energies were typically 5% under the measured ones (in Carrier and Wei, arXiv:cond-mat/0403409), while its gaps are usually too narrow, and its spin splittings have had only one test against measurement (Sakano et al., arXiv:1205.3005)."}, "notes": ["The bands, and so the gap, were made self-consistent with spin–orbit coupling, with no atom moved.", "Coordinates of k are in the reciprocal axes of the conventional cell.", "The remaining notes are on the crystal's structure and ground state.", "r²SCAN puts Cu's and Ag's filled d levels too high, so such a compound's gap is typically 0.8 to 1.5 eV too narrow, and can close."], "structure": {"cell": {"a": 10.342, "b": 11.291, "c": 7.426, "beta": 127.8}, "sites": [["Ag", "2a", 0, 0, 0], ["Ag", "2b", 0, 0.4382, 0.5], ["Mo", "2a", 0, 0.5311, 0], ["Mo", "4c", 0.2258, 0.6935, 0.4706], ["Te", "2b", 0, 0.942, 0.5], ["Te", "4c", 0.2256, 0.7764, 1.0007], ["O", "4c", 0.0297, 0.6843, 0.8385], ["O", "4c", 0.0547, 0.4366, 0.8721], ["O", "4c", 0.0649, 0.2036, 0.3521], ["O", "4c", 0.1077, 0.9186, 0.8387], ["O", "4c", 0.161, 0.8304, 0.5577], ["O", "4c", 0.1973, 0.5911, 0.6166], ["O", "4c", 0.2141, 0.5794, 0.2598], ["O", "4c", 0.2323, 0.8232, 0.246]], "relaxed_in": "r²SCAN", "starting_structure": "a measured one from the Crystallography Open Database"}, "values": {"r²SCAN_gap_without_the_coupling_eV": 2.18, "r²SCAN_gap_with_the_coupling_eV": 2.12, "valence_top_at": "zone-boundary point k = (0, 1, 0)", "conduction_bottom_at": "near k = (0.92, 0, −0.42)", "valence_spin_splitting_meV": 0, "valence_spin_splitting_coefficient_α_eV_Å": 0.06, "conduction_spin_splitting_meV": 10, "conduction_spin_splitting_coefficient_α_eV_Å": 0.11}, "measured": ["Measured: band gap 2.85 eV."], "ground_state": {"method": "r²SCAN", "program": "dft", "energy_above_hull_meV_per_atom": 8, "magnetic_order": "none"}, "notes_on_the_results": {"notes": ["Without the coupling, neither edge is a threefold level that lies clear of the other bands, so no split-off energy is given.", "Spins at the valence edge: the band's two branches lie within 1 meV of each other. Near the zone-boundary point k = (0, 1, 0) they part by 2αk, with a linear coefficient α of 0.06 eV Å roughly along [2 0 1] and next to nothing across it. The spins keep mostly to one axis, along [1 0 −3]. Their component along it makes up 92% of their squared length, with each direction of k weighted by its splitting squared. By the same measure, Rashba's pattern makes up 44%.", "Spins at the conduction edge: the band's two branches lie 10 meV apart. The edge lies 0.071 Å⁻¹ from the zone-boundary point k = (1, 0, −0.5), where time reversal makes them meet, and 2.2 meV lower than the band there. Near that point they part by 2αk, with a linear coefficient α of 0.11 eV Å across [1 0 2] and next to nothing along it. The spins point towards the point or away from it, in a radial pattern, one way where k lies roughly along [1 0 2] and the other way where it lies across that. Their component along any one axis makes up at most 58% of their squared length, with each direction of k weighted by its splitting squared. By the same measure, Rashba's pattern makes up 0%."]}, "run_times": {"this_property": ["r²SCAN+SOC single point with band energies (24 atoms, 3×3×3 k-mesh, with a search for the band edges over many further k-points): 76 s on 16 vCPUs (AMD EPYC)."]}}